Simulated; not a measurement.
{"formula": "HgPtO2", "space_group": "R-3m", "property": "orbital make-up of the electronic states", "method": {"name": "r²SCAN, with Löwdin's projections of the states", "program": "our DFT code", "known_error": "In our tests on 61 crystals, our DFT code and VASP agreed within 0.05 eV on a centre and 1 point on a share nine times in ten, but another choice of orbitals often changes a share by 10 to 60% of itself, and typically moves a centre by 0.1 eV, or by 0.3 for an early metal's d and 0.7 for a metal's p."}, "notes": ["Our DFT code projects the states on free atoms' orbitals, made orthogonal by Löwdin's method, and our own script averages over energy, so counts and shares are approximate.", "A shell's centre is the mean energy of the middle 80% of its filled states, over all its element's atoms, and its marks are the means around their 10% and 90% points. Its count includes its share of the bonds, so a formally empty shell has one too.", "What a shell has below the lowest energy that is counted, as in the 2s bands of N, O and F, is left out, so its count can be short.", "Energies are from the Fermi level, and states are counted down to −12 eV, or −17 for Hg 5d. A shell may have gaps between its marks, so its centre is a mean and needn't be a level. Weight in a distant band can pull a mark far out, and the centre too.", "Densities of states are of both spins, and are converged to about 5%, except beside narrow peaks and in dips. Those at the Fermi level are averaged over about 0.1 eV, so beside a steep edge they take in its tail.", "The rest of the states lies in shells that aren't named, such as most elements' outer s, or in no orbital, as between the atoms. Most metals' empty p shells aren't projected on, so their neighbours' counts and shares take in part of that weight.", "These states are calculated without spin–orbit coupling, which would split Hg 5d and Pt 5d."], "values": {"filled_shells": {"Hg 5d": {"electrons_per_atom": 10.0, "centre_eV": -6.68, "lower_mark_eV": -7.5, "upper_mark_eV": -6.0}, "Pt 5d": {"electrons_per_atom": 7.7, "centre_eV": -5.39, "lower_mark_eV": -9.0, "upper_mark_eV": -2.7}, "O 2p": {"electrons_per_atom": 4.8, "centre_eV": -6.21, "lower_mark_eV": -9.0, "upper_mark_eV": -2.9}}, "states_at_the_fermi_level_per_eV_per_atom": 0.35, "mean_states_per_eV_per_atom_in_ranges_from_the_fermi_level": {"−1.5 to 0 eV": 0.11, "−0.3 to 0 eV": 0.14, "0 to 0.3 eV": 0.84, "0 to 1.5 eV": 0.66}, "shares_at_the_fermi_level_percent": {"Pt 5d": 46, "O 2p": 31, "the rest": 23}, "states_at_the_fermi_level_per_eV_per_atom_of_its_element": {"Hg 5d": 0.005, "Pt 5d": 0.64, "O 2p": 0.21}}, "structure": {"cell": {"a": 3.148, "c": 22.946}, "sites": [["Hg", "3a", 0, 0, 0], ["Pt", "3b", 0, 0, 0.5], ["O", "6c", 0, 0, 0.1257]], "relaxed_in": "r²SCAN", "starting_structure": "a calculated one from the Materials Project"}, "ground_state": {"method": "r²SCAN", "program": "our DFT code", "energy_above_hull_meV_per_atom": 124, "magnetic_order": "none"}, "notes_on_the_results": {"notes": ["Within 1.5 eV of the Fermi level the density of states, per eV and atom and averaged over about 0.1 eV, is highest (1.07) at +0.25 eV. It stays above half of that from +0.08 to +0.47 eV. Within 1.5 eV of the Fermi level it is lowest (0.085) at −1.25 eV."]}, "run_times": {"this_property": ["Our DFT code, r²SCAN single point with density of states (4 atoms, 13×13×13 k-mesh, 24×24×24 k-mesh for the density of states): 8 s on 16 vCPUs (AMD EPYC)."]}}